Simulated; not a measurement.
{"formula": "MnNb3S6", "space_group": "P6_322", "property": "magnetic ground state among collinear orders", "method": {"name": "r²SCAN", "program": "dft", "known_error": "On metals of V to Ni other than oxides and halides in our tests, it told rightly whether a magnet has a net moment or is an antiferromagnet in 82 of 96, made strong magnets' net moments 14% too large on average, and gave moments to 13 of 22 that have no magnetic order."}, "notes": ["The moments are spins alone, and a site's is that within a sphere whose radius is about 0.4 of its atom's shortest bond.", "A label such as Nb2 counts that element's sites, in the structure's order.", "The polarisation is averaged over about 0.1 eV.", "Moments that are too large can reverse the polarisation's sign, as they do in iron.", "In our tests r²SCAN made most magnetic metals' net moments too large, a few by over half. A weak moment can be several times too large, and even a large one may not be real.", "Without a U, r²SCAN can turn an insulating sulfide or selenide with moments into a metal, as r²SCAN did GaV₄S₈ in our tests, though most such metals had no gap in HSE06 either."], "caution": "Some of these results are doubtful; see the notes after them.", "values": {"magnetic_order": "ferromagnetic", "kind_of_order_is_decided_in_this_method": true, "net_moment_μB_per_formula_unit": 4.29, "magnetisation_T": 0.27, "site_moments_μB": {"Mn": 4.13, "Nb2": -0.07}, "spin_polarisation_at_fermi_level_percent": 55, "list_of_orders": [{"order": "parallel spins", "energy_meV_per_magnetic_atom": 0}, {"order": "spins opposed in none of the Mn–Mn pairs at 5.82 Å and half at 7.13 Å", "energy_meV_per_magnetic_atom": 15.1}, {"order": "spins opposed in 2/3 of the Mn–Mn pairs at 5.82 Å and half at 7.13 Å", "energy_meV_per_magnetic_atom": 16.3}, {"order": "spins opposed in 2/3 of the Mn–Mn pairs at 5.82 Å and 1/3 at 7.13 Å", "energy_meV_per_magnetic_atom": 16.7}]}, "structure": {"cell": {"a": 5.822, "c": 12.569}, "sites": [["Mn", "2c", "1/3", "2/3", 0.25], ["Nb", "2a", 0, 0, 0], ["Nb", "4f", "1/3", "2/3", 0.5014], ["S", "12i", 0.0015, 0.3325, 0.624]], "relaxed_in": "r²SCAN", "starting_structure": "a calculated one from the Materials Project"}, "measured": ["The measured magnetic order is ferromagnetic, at low temperature (quoted by Battaglia et al., arXiv:cond-mat/0611215, 2006).", "A real order can be non-collinear, or repeat over a longer distance than any of the few arrangements that are calculated."], "ground_state": {"method": "r²SCAN", "program": "dft", "energy_above_hull_meV_per_atom": 0}, "notes_on_the_results": {"notes": ["By their coarse meshes of k-points, the list's energies can be several meV off.", "This is the lowest state found from eight collinear starts. The list's distances and energies, per Mn, are from rougher runs with fewer k-points, on the structure relaxed from parallel spins. With the full k-points, and relaxed only where that promised a gain, the best other state lies 18.8 meV per Mn higher. The list leaves out further states, from +17.0 up."]}}